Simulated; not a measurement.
{"formula": "La8In3", "space_group": "C2/m", "property": "electric field gradients and quadrupole couplings", "method": {"name": "r²SCAN", "program": "dft", "known_error": "These runs use the DFT code's usual PAW data, as the ground state did."}, "notes": ["The gradients are for atoms at rest. Vzz is the tensor's principal value of largest size. A coupling is the size of eQVzz/h, for the isotope's tabulated quadrupole moment Q (Stone, IAEA, INDC(NDS)-0833, 2021). A site's number counts its element's sites in the structure's order.", "Spin–orbit coupling is left out, which can move the gradients at and beside In. In our tests it moved some heavy elements' by next to nothing, and Bi's in Bi₂Se₃ by over half.", "The gradients are those of the magnetic state, whose order, uneven filling of the orbitals or slight distortion can give a site a gradient or an asymmetry that the structure's symmetry forbids. Where it makes a site's atoms differ, the largest is given. An NQR line leaves out the hyperfine field of that order, which would split it."], "caution": "Some of these results are doubtful; see the notes after them.", "structure": {"cell": {"a": 11.587, "b": 4.82, "c": 13.151, "beta": 102.82}, "sites": [["La", "4i", 0.1925, 0, 0.2712], ["La", "4i", 0.2808, 0, 0.9184], ["La", "4i", 0.3747, 0, 0.5427], ["La", "4i", 0.4518, 0, 0.1844], ["In", "2a", 0, 0, 0], ["In", "4i", 0.0979, 0, 0.6423]], "relaxed_in": "r²SCAN", "starting_structure": "a calculated one from the Alexandria database"}, "values": {"sites": {"La1": {"Vzz_1e21_V_per_m2": 8.77, "asymmetry": 0.49, "isotope": "139La", "quadrupole_coupling_size_MHz": 43.7, "highest_NQR_line_MHz": 9.12}, "La2": {"Vzz_1e21_V_per_m2": -10.8, "asymmetry": 0.77, "isotope": "139La", "quadrupole_coupling_size_MHz": 53.7, "highest_NQR_line_MHz": 10.8}, "La3": {"Vzz_1e21_V_per_m2": 7.51, "asymmetry": 0.92, "isotope": "139La", "quadrupole_coupling_size_MHz": 37.4, "highest_NQR_line_MHz": 7.28}, "La4": {"Vzz_1e21_V_per_m2": 20.1, "asymmetry": 0.18, "isotope": "139La", "quadrupole_coupling_size_MHz": 100, "highest_NQR_line_MHz": 21.4}, "In1": {"Vzz_1e21_V_per_m2": 5.09, "asymmetry": 0.58, "Vzz_axis": "at 44° to its shortest bond (to La)", "isotope": "115In", "quadrupole_coupling_size_MHz": 94.9, "highest_NQR_line_MHz": 15.4}, "In2": {"Vzz_1e21_V_per_m2": 7.69, "asymmetry": 0.72, "Vzz_axis": "towards a neighbouring La", "isotope": "115In", "quadrupole_coupling_size_MHz": 144, "highest_NQR_line_MHz": 22.9}}}, "ground_state": {"method": "r²SCAN", "program": "dft", "energy_above_hull_meV_per_atom": 33, "magnetic_order": "antiferromagnetic"}, "notes_on_the_results": {"notes": ["By Löwdin's projections in the DFT code, In1's p orbital along the axis of Vzz holds 0.71 electrons, and the two across it 0.81 each on average; In2's p orbital along the axis of Vzz holds 0.69 electrons, and the two across it 0.79 each on average. These counts move charge from anions to cations, so they compare only between sites with like neighbours, and to about 0.03 electron. In our tests an imbalance of under 0.2 electron followed the gradient poorly.", "At La1, La2, La3 and La4, a coarser mesh of k-points may change the gradient by up to a quarter, or by 0.04 × 10²¹ V/m² where it is small.", "Where the asymmetry is near 1, Vzz's sign and axis say little.", "The remaining notes are on the crystal's structure and ground state.", "DFT often gives a metal weak moments that the real one lacks, so this one's may not be real."]}, "run_times": {"this_property": ["r²SCAN single point with electric field gradients (11 atoms, 540 k-points, spin-polarised): 16 min on 16 vCPUs (Intel Xeon).", "r²SCAN single point with electric field gradients on a coarser k-mesh as a check (11 atoms, 288 k-points, spin-polarised): 7.1 min on 16 vCPUs (Intel Xeon).", "r²SCAN single point, 2 runs (11 atoms, 288 k-points, spin-polarised): 3.5 to 3.9 min each on 16 vCPUs (AMD EPYC).", "Together these used 8.0 vCPU-hours."]}}